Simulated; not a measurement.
{"formula": "TlBaBr3", "space_group": "Cmcm", "property": "effective masses", "method": {"name": "r²SCAN+rVV10 without spin–orbit coupling or phonons, as the bare bands' conductivity masses, averaged over each edge's carriers at 300 K", "program": "The DFT code and BoltzTraP2 26.3.1", "known_error": "Without spin–orbit coupling, masses in compounds of Tl, Pb, Bi, Po or At can be far off, and in our tests on two lead chalcogenides were about four times the measured ones or more."}, "notes": ["A carrier's mass is the harmonic mean over directions.", "The distance to the next band is the least at one k-point, among the states within 0.1 eV of the edge.", "A density-of-states mass gives the effective density of states at 300 K, and can lie under the conductivity mass where a band isn't parabolic.", "Spin–orbit coupling on its heavy atoms can change the masses markedly.", "Coordinates of k are in the reciprocal axes of the conventional cell.", "The remaining notes are on the crystal's structure and ground state.", "Without spin–orbit coupling, the gap in r²SCAN+rVV10 of a halide of Tl or Pb is typically about 10% too narrow.", "With spin–orbit coupling a gap in r²SCAN+rVV10 is usually too narrow, so it needn't be nearer the real one than the gap without."], "structure": {"cell": {"a": 4.656, "b": 14.193, "c": 11.453}, "sites": [["Tl", "4c", 0, 0.2466, 0.25], ["Ba", "4a", 0, 0, 0], ["Br", "4c", 0, 0.906, 0.25], ["Br", "8f", 0, 0.3541, 0.5635]], "relaxed_in": "r²SCAN+rVV10", "starting_structure": "a calculated one from the Alexandria database"}, "values": {"electron_mass_mₑ": 0.61, "electron_masses_by_direction_mₑ": {"along a": 0.53, "along c": 0.64, "along b": 0.67}, "electron_density_of_states_mass_mₑ": 0.59, "effective_density_of_conduction_states_at_300_K_per_cm3": 1.1e+19, "conduction_bottom_at": "zone-boundary point k = (0, 1, 0)", "distance_to_the_next_conduction_band_eV": 0.61, "hole_mass_mₑ": 2.1, "hole_masses_by_direction_mₑ": {"along a": 1.6, "along c": 2.4, "along b": 2.5}, "hole_density_of_states_mass_mₑ": 1.8, "effective_density_of_valence_states_at_300_K_per_cm3": 6e+19, "valence_top_at": "Γ", "distance_to_the_next_valence_band_eV": 0.09}, "ground_state": {"method": "r²SCAN+rVV10", "program": "dft", "energy_above_hull_meV_per_atom": 87, "magnetic_order": "none"}, "run_times": {"this_property": ["r²SCAN+rVV10 single point with band energies, 5 runs (10 atoms, 24 k-points): from 7 s (bands at 40 k-points) to 26 s (bands at 320 k-points) on 16 vCPUs, summing to 76 s.", "r²SCAN+rVV10 single point with band energies (10 atoms, 24 k-points, bands at 18 k-points): 17 s on 4 vCPUs (Intel Xeon).", "BoltzTraP2, band interpolation and Boltzmann transport (10 atoms, 6 bands, 483 irreducible k-points): 11 s on 4 vCPUs (AMD EPYC).", "Together these used 22 vCPU-minutes."]}}